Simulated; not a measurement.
{"guest": "Ni", "face": "Pd(111)", "about": "Ni in place of Pd, from the face inwards. That bears on whether it gathers at the face of a growing film of Pd, or is buried in it.", "method": "Plane-wave PAW DFT in VASP 6.6.1, with its usual datasets at 450 eV. rev-vdW-DF2 made the structures, from the proposals of the learned potential PET-MAD. RPBE, BEEF-vdW and r²SCAN+rVV10 are single points on those, with all lengths scaled to each one's own lattice. The face is an ideal one, in a small cell with no other defect, and energies are electronic unless they say otherwise. The slab is Pd54, 11.3 Å thick with its lowest 18 atoms held, in a cell of 0.60 nm² by 24.8 Å. Its k-mesh is 3×3 for structures and 4×4 shifted for energies, which are extrapolated from a Gaussian smearing of 0.2 eV, and have a dipole correction. The slab's runs have no spin, and each state was tested for a magnet from one start in rev-vdW-DF2. Against rev-vdW-DF2's, lengths are +1.8% in RPBE, +1.8% in BEEF-vdW, -0.3% in r²SCAN+rVV10. The guest is counted from ferromagnetic solid Ni, and the atom that it replaces from solid Pd.", "search": "One Pd atom was replaced in each of 3 of its planes. At each site, PET-MAD relaxed 32 starts up to 1.5 Å off the site, and DFT the lowest one or two that stayed within 2.4 Å of it and left the other atoms on theirs. Any structure in which whole planes of the film had slid was set aside, even if lower, since these values are for the unfaulted film. The guest may be lower between the atoms, on top of the face, or where a neighbour has filled the site, none of which is sought here, and nor is any barrier.", "known_errors": ["Our check against measurements, mostly quoted ones, had only lone atoms in pure metals, with no halogen and only two on a lattice site. It added the interstitials' zero-point energies. For the deepest H's energy against the enthalpy of solution in the bulk, in 14 cases (H), rev-vdW-DF2 was off by a mean 0.11 eV (24% of their mean size), and by 21% in the changes between them, which met our mark. The first figure is 42% in RPBE, 52% in BEEF-vdW and 23% in r²SCAN+rVV10. For the face's state against the deepest, beside the enthalpy of segregation, in 15 cases (C, S, Si and H), rev-vdW-DF2 was off by a mean 0.29 eV (23% of their mean size), and by 56% in the changes between them, which missed our mark. The first figure is 25% in RPBE, 25% in BEEF-vdW and 30% in r²SCAN+rVV10. Those on a lattice site were off by 0.70 eV (50%) and 0.75 eV (79%), against measurements that we had marked beforehand as weak.", "In random samples, the differences between a case's states and tops moved by a mean 0.01 eV (1% of their mean size) and at most 0.10 eV, in 174 cases, with two more k-points each way in rev-vdW-DF2. Lone atoms' formation energies then moved by a mean 0.01 eV (1% of their mean size) and at most 0.14 eV, in 171 cases. The Bader charges' grid wasn't tested.", "Our DFT code, a second code with its own datasets, differed on the energies between states and tops by a mean 0.02 eV (1% of their mean size) and at most 0.14 eV, in 122 cases, and in r²SCAN+rVV10 by a mean 0.02 eV (1% of their mean size) and at most 0.15 eV, in 122 cases. It didn't repeat the formation energies.", "On lattice sites, a larger slab moved those differences in rev-vdW-DF2 by a mean 0.11 eV (13% of their mean size) and at most 0.53 eV, in 18 cases, and the formation energies by a mean 0.09 eV (5% of their mean size) and at most 0.59 eV, in 20 cases.", "Between the atoms, a larger slab moved those differences in rev-vdW-DF2 by a mean 0.08 eV (4% of their mean size) and at most 0.37 eV, in 9 cases, and the formation energies by a mean 0.05 eV (4% of their mean size) and at most 0.20 eV, in 9 cases.", "With three times the starts, on the same potential, 1 of 119 states and 1 of 15 tops were new or over 0.05 eV lower."], "sites": [{"site_under_the_outermost_atoms_Å": 0.0, "the_guest_lies": "in the site", "formation_energy_eV": {"rev-vdW-DF2": 0.34, "RPBE": 0.35, "BEEF-vdW": 0.36, "r²SCAN+rVV10": 0.49, "range": "0.15 eV, 39% of their mean size", "signs": "agree"}, "energy_over_that_at_4.5_Å_eV": {"rev-vdW-DF2": 0.18, "RPBE": 0.22, "BEEF-vdW": 0.18, "r²SCAN+rVV10": 0.23, "range": "0.05 eV, 25% of their mean size", "signs": "agree"}, "in_rev-vdW-DF2": {"move_off_the_site_Å": 0.2, "height_over_the_clean_face's_outermost_atoms_Å": -0.2, "nearest_neighbours_Å": {"Pd": [2.6, 2.6, 2.6, 2.74, 2.74, 2.74, 2.74, 2.74, 2.74]}, "bader_charge_e": 0.23, "largest_move_of_a_film_atom_Å": 0.04, "it_and_its_neighbours_Å": "Ni 0.00 0.00 -0.20; Pd 1.37 0.79 -2.26; Pd -1.38 0.79 -2.26; Pd 0.00 -1.59 -2.26; Pd 2.73 0.00 -0.01; Pd 1.37 -2.36 -0.01; Pd 1.36 2.37 -0.01; Pd -1.37 -2.36 -0.01; Pd -2.73 0.00 -0.01; Pd -1.37 2.37 -0.01"}}, {"site_under_the_outermost_atoms_Å": 2.3, "the_guest_lies": "in the site", "formation_energy_eV": {"rev-vdW-DF2": 0.13, "RPBE": 0.1, "BEEF-vdW": 0.15, "r²SCAN+rVV10": 0.23, "range": "0.13 eV, 85% of their mean size", "signs": "agree"}, "energy_over_that_at_4.5_Å_eV": {"rev-vdW-DF2": -0.03, "RPBE": -0.03, "BEEF-vdW": -0.03, "r²SCAN+rVV10": -0.03, "range": "0.00 eV, of values near zero", "signs": "too near zero to tell"}, "in_rev-vdW-DF2": {"move_off_the_site_Å": 0.03, "height_over_the_clean_face's_outermost_atoms_Å": -2.29, "nearest_neighbours_Å": {"Pd": [2.7, 2.7, 2.71, 2.72, 2.72, 2.72, 2.74, 2.74, 2.74, 2.74, 2.74, 2.74]}, "bader_charge_e": 0.3, "largest_move_of_a_film_atom_Å": 0.08, "it_and_its_neighbours_Å": "Ni 0.00 0.00 -2.29; Pd 1.36 0.79 -4.49; Pd 0.00 -1.58 -4.49; Pd -1.37 0.79 -4.49; Pd 0.00 1.57 -0.07; Pd -1.36 -0.79 -0.07; Pd 1.36 -0.79 -0.07; Pd 2.74 0.00 -2.28; Pd 1.37 2.37 -2.28; Pd 1.37 -2.37 -2.28; Pd -1.37 2.37 -2.28; Pd -1.37 -2.37 -2.28; Pd -2.74 0.00 -2.28"}}, {"site_under_the_outermost_atoms_Å": 4.5, "the_guest_lies": "in the site", "formation_energy_eV": {"rev-vdW-DF2": 0.16, "RPBE": 0.13, "BEEF-vdW": 0.18, "r²SCAN+rVV10": 0.26, "range": "0.13 eV, 71% of their mean size", "signs": "agree"}, "in_rev-vdW-DF2": {"move_off_the_site_Å": 0.02, "height_over_the_clean_face's_outermost_atoms_Å": -4.53, "nearest_neighbours_Å": {"Pd": [2.71, 2.71, 2.71, 2.72, 2.72, 2.72, 2.74, 2.74, 2.74, 2.74, 2.74, 2.74]}, "bader_charge_e": 0.28, "largest_move_of_a_film_atom_Å": 0.07, "it_and_its_neighbours_Å": "Ni 0.00 0.00 -4.53; Pd 1.36 -0.79 -2.33; Pd -1.36 -0.79 -2.33; Pd 0.00 1.58 -2.33; Pd 0.00 -1.58 -6.74; Pd 1.37 0.79 -6.74; Pd -1.37 0.79 -6.74; Pd -1.37 -2.37 -4.53; Pd -2.74 0.00 -4.53; Pd 1.37 -2.37 -4.53; Pd 2.74 0.00 -4.53; Pd -1.37 2.37 -4.53; Pd 1.37 2.37 -4.53"}}], "doubts": ["Some of these results are doubtful; see the notes after them."], "notes_on_the_results": {"doubts": ["The state at 0.0 Å is 0.08 eV lower with spin in rev-vdW-DF2, with a moment of 8.1 μB. Every method's energy includes that gain, and the structure wasn't relaxed with it.", "The state at 2.3 Å is 0.10 eV lower with spin in rev-vdW-DF2, with a moment of 8.1 μB. Every method's energy includes that gain, and the structure wasn't relaxed with it.", "The state at 4.5 Å is 0.08 eV lower with spin in rev-vdW-DF2, with a moment of 8.5 μB. Every method's energy includes that gain, and the structure wasn't relaxed with it."]}, "run_times": ["rev-vdW-DF2 single points on a crystal at several volumes in VASP, 2 runs (1 atoms): 356 to 374 s each on 16 vCPUs (AMD EPYC).", "RPBE single points on a crystal at several volumes in VASP, 2 runs (1 atoms): 25 to 41 s each on 16 vCPUs (AMD EPYC).", "BEEF-vdW single points on a crystal at several volumes in VASP, 2 runs (1 atoms): 225 to 380 s each on 16 vCPUs (AMD EPYC, Intel Xeon).", "r²SCAN+rVV10 single points on a crystal at several volumes in VASP, 2 runs (1 atoms): 84 to 106 s each on 16 vCPUs (AMD EPYC).", "a search with the learned potential PET-MAD, 4 runs (54 atoms): 36 to 83 s each on 16 vCPUs (AMD EPYC).", "rev-vdW-DF2 relaxation of a slab in VASP, with the learned potential PET-MAD choosing the steps, 5 runs (54 atoms): 441 to 777 s each on 16 vCPUs (AMD EPYC, Intel Xeon).", "rev-vdW-DF2 single point on a slab in VASP, with Bader's charges by critic2, 4 runs (54 atoms): 716 to 990 s each on 16 vCPUs (AMD EPYC, Intel Xeon).", "RPBE, BEEF-vdW and r²SCAN+rVV10 single points on a slab in VASP, 3 runs (54 atoms): 1,892 to 4,229 s each on 16 vCPUs (AMD EPYC, Intel Xeon).", "rev-vdW-DF2 test for spin in VASP, 4 runs (54 atoms): 1,466 to 6,408 s each on 16 vCPUs (AMD EPYC, Intel Xeon).", "RPBE, BEEF-vdW and r²SCAN+rVV10 single points on a slab in VASP (54 atoms): 3,010 s on 32 vCPUs (AMD EPYC)."]}